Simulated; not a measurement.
{"formula": "LiNiPO4", "space_group": "Pnma", "property": "formation and cohesive energy", "units": {"formation energy": "eV per atom", "cohesive energy": "eV per atom"}, "notes": ["The measured volume is a single paper's, mostly at room temperature, and other papers' can differ from it by 1 or 2%.", "These energies are for 0 K, without zero-point motion, and without spin–orbit coupling unless their method names it.", "The starting structure is a measured one from the Crystallography Open Database, with 28 atoms in the primitive cell.", "The ground states with a U are in r²SCAN+U (U = 2.4 eV on Ni) and PBE+U (U = 6.2 eV on Ni).", "Each ground state has the lowest of a few collinear magnetic orders, which needn't be the real crystal's.", "A method without structure_from relaxed the crystal itself. Its time sums all of its runs on this crystal, with any search of magnetic orders. A method with structure_from starts from that ground state, whose runs its time leaves out, and so does one with relaxed_again_from, which then relaxes the crystal by its own method. Runs on elements and free atoms, which many crystals share, are mostly left out too. Machines differ, so like runs' times can differ severalfold. K-points are counted before symmetry."], "notes_on_several_methods": [{"methods": ["B3LYP", "HSE06", "HSE06+D3", "HSEsol", "PBE0", "r²SCAN0", "r²SCANh"], "note": "Elemental Ni's magnetic order and energy are in doubt, since its d orbitals have several states. In our tests in HSE06, a ferromagnet of lower symmetry lay 0.05 eV per atom below the cubic one that was compared."}], "calculated": {"the local density approximation": [{"method": "LDA", "program": "our DFT code", "notes": ["Its PAW files were made for PBE, and in tests two programs' LDA formation energies typically differed by 0.01 eV per atom, and by 0.02 in oxides."], "values": {"formation energy": -2.116}, "volume_above_measured_percent": -6.1, "magnetic_order": "antiferromagnetic", "vCPU_hours": 1.4, "longest_run": "Our DFT code, LDA single point with band energies (28 atoms, 150 k-points, bands at 20 k-points, spin-polarised): 35 s on 16 vCPUs (Intel Xeon)"}], "GGAs": [{"method": "BLYP", "program": "our DFT code", "values": {"formation energy": -1.913}, "volume_above_measured_percent": 6.2, "magnetic_order": "antiferromagnetic", "vCPU_hours": 1.1, "longest_run": "Our DFT code, BLYP single point with band energies (28 atoms, 140 k-points, bands at 73 k-points, spin-polarised): 46 s on 16 vCPUs (Intel Xeon)"}, {"method": "PBE", "program": "our DFT code", "values": {"formation energy": -1.85}, "volume_above_measured_percent": 2.9, "magnetic_order": "antiferromagnetic", "vCPU_hours": 1.0, "longest_run": "Our DFT code, PBE single point with band energies (28 atoms, 144 k-points, bands at 72 k-points, spin-polarised): 47 s on 16 vCPUs (Intel Xeon)"}, {"method": "PBEsol", "program": "our DFT code", "values": {"formation energy": -1.903}, "volume_above_measured_percent": -1.6, "magnetic_order": "antiferromagnetic", "vCPU_hours": 1.1, "longest_run": "Our DFT code, PBEsol single point with band energies (28 atoms, 144 k-points, bands at 72 k-points, spin-polarised): 41 s on 16 vCPUs (Intel Xeon)"}, {"method": "revPBE", "program": "our DFT code", "values": {"formation energy": -1.721}, "volume_above_measured_percent": 6.4, "magnetic_order": "antiferromagnetic", "vCPU_hours": 1.0, "longest_run": "Our DFT code, revPBE single point with band energies (28 atoms, 140 k-points, bands at 73 k-points, spin-polarised): 42 s on 16 vCPUs (Intel Xeon)"}, {"method": "RPBE", "program": "our DFT code", "values": {"formation energy": -1.716}, "volume_above_measured_percent": 7.4, "magnetic_order": "antiferromagnetic", "vCPU_hours": 1.5, "longest_run": "Our DFT code, RPBE single point with band energies (28 atoms, 120 k-points, bands at 72 k-points, spin-polarised): 47 s on 16 vCPUs (Intel Xeon)"}], "GGAs with dispersion forces": [{"method": "BEEF-vdW", "program": "VASP 6.6.1", "values": {"formation energy": -1.886}, "volume_above_measured_percent": 4.0, "magnetic_order": "antiferromagnetic"}, {"method": "optB86b-vdW", "program": "VASP 6.6.1", "values": {"formation energy": -1.972}, "volume_above_measured_percent": -0.2, "magnetic_order": "antiferromagnetic"}, {"method": "optB88-vdW", "program": "VASP 6.6.1", "values": {"formation energy": -2.035}, "volume_above_measured_percent": 0.8, "magnetic_order": "antiferromagnetic"}, {"method": "PBE+D3", "program": "our DFT code", "caution": "Some of these results are doubtful; see the notes after them.", "values": {"formation energy": -1.901}, "volume_above_measured_percent": -0.1, "magnetic_order": "antiferromagnetic", "vCPU_hours": 1.0, "longest_run": "Our DFT code, PBE+D3 single point with band energies (28 atoms, 144 k-points, bands at 72 k-points, spin-polarised): 41 s on 16 vCPUs (Intel Xeon)", "notes_on_the_results": {"notes": ["D3's coefficients change steeply with this crystal's size, which may have given it a false cell, energy, modulus or magnetic order."]}}, {"method": "rev-vdW-DF2", "program": "VASP 6.6.1", "values": {"formation energy": -1.96}, "volume_above_measured_percent": 0.1, "magnetic_order": "antiferromagnetic"}, {"method": "revPBE+D3", "program": "our DFT code", "caution": "Some of these results are doubtful; see the notes after them.", "values": {"formation energy": -1.821}, "volume_above_measured_percent": 0.0, "magnetic_order": "antiferromagnetic", "vCPU_hours": 1.1, "longest_run": "Our DFT code, revPBE+D3 single point with band energies (28 atoms, 144 k-points, bands at 72 k-points, spin-polarised): 46 s on 16 vCPUs (Intel Xeon)", "notes_on_the_results": {"notes": ["D3's coefficients change steeply with this crystal's size, which may have given it a false cell, energy, modulus or magnetic order."]}}, {"method": "rVV10", "program": "VASP 6.6.1", "values": {"formation energy": -1.986}, "volume_above_measured_percent": 2.6, "magnetic_order": "antiferromagnetic"}, {"method": "vdW-DF-cx", "program": "VASP 6.6.1", "values": {"formation energy": -1.919}, "volume_above_measured_percent": -0.7, "magnetic_order": "antiferromagnetic"}, {"method": "vdW-DF2", "program": "VASP 6.6.1", "values": {"formation energy": -2.041}, "volume_above_measured_percent": 7.1, "magnetic_order": "antiferromagnetic"}, {"method": "vdW-DF3-opt2", "program": "VASP 6.6.1", "values": {"formation energy": -1.99}, "volume_above_measured_percent": -0.6, "magnetic_order": "antiferromagnetic"}], "meta-GGAs": [{"method": "LAK", "program": "VASP 6.6.1", "values": {"formation energy": -2.276}, "volume_above_measured_percent": 1.7, "magnetic_order": "antiferromagnetic"}, {"method": "MS2", "program": "VASP 6.6.1", "values": {"formation energy": -2.064}, "volume_above_measured_percent": -1.1, "magnetic_order": "antiferromagnetic"}, {"method": "r²SCAN", "program": "our DFT code", "values": {"formation energy": -2.171, "cohesive energy": 5.17}, "volume_above_measured_percent": -0.6, "magnetic_order": "antiferromagnetic", "vCPU_hours": 1.1, "longest_run": "Our DFT code, r²SCAN single point with band energies (28 atoms, 144 k-points, bands at 19 k-points, spin-polarised): 36 s on 16 vCPUs (Intel Xeon)"}, {"method": "r²SCAN+D3", "program": "our DFT code", "values": {"formation energy": -2.2}, "volume_above_measured_percent": -2.0, "magnetic_order": "antiferromagnetic", "vCPU_hours": 1.4, "longest_run": "Our DFT code, r²SCAN+D3 single point with band energies (28 atoms, 144 k-points, bands at 72 k-points, spin-polarised): 68 s on 16 vCPUs (Intel Xeon)"}, {"method": "r²SCAN+D4", "program": "our DFT code", "values": {"formation energy": -2.205}, "volume_above_measured_percent": -1.7, "magnetic_order": "antiferromagnetic", "vCPU_hours": 1.1, "longest_run": "Our DFT code, r²SCAN+D4 relaxation (28 atoms, 144 k-points, spin-polarised, 5 steps): 43 s on 16 vCPUs (Intel Xeon)"}, {"method": "r²SCAN+rVV10", "program": "our DFT code", "values": {"formation energy": -2.209, "cohesive energy": 5.28}, "volume_above_measured_percent": -1.9, "magnetic_order": "antiferromagnetic", "vCPU_hours": 1.4, "longest_run": "Our DFT code, r²SCAN+rVV10 single point with band energies (28 atoms, 144 k-points, bands at 72 k-points, spin-polarised): 47 s on 16 vCPUs (Intel Xeon)"}], "functionals with a Hubbard U": [{"method": "PBE+U", "program": "our DFT code", "is_fitted_to_such_measurements": true, "notes": ["The reference energies of O₂, F₂, Cl₂ and each metal with a U, and most values of U, were fitted to measured formation enthalpies, which may have included this crystal's."], "values": {"formation energy": -2.267}, "volume_above_measured_percent": 4.7, "magnetic_order": "antiferromagnetic", "vCPU_hours": 0.92, "longest_run": "Our DFT code, PBE+U single point with band energies (28 atoms, 140 k-points, bands at 25 k-points, spin-polarised): 40 s on 16 vCPUs (AMD EPYC)", "notes_on_the_results": {"notes": ["Its formation energy is from bcc Li (space group Im-3m), Ni's fitted energy, black P (space group Cmce; measured enthalpies usually start from red P or else from white P, which lies higher) and O₂'s fitted energy."]}}, {"method": "r²SCAN+U", "program": "our DFT code", "is_fitted_to_such_measurements": true, "notes": ["The reference energies of O₂, F₂, Cl₂ and each metal with a U, and most values of U, were fitted to measured formation enthalpies, which may have included this crystal's."], "values": {"formation energy": -2.264}, "volume_above_measured_percent": 0.0, "magnetic_order": "antiferromagnetic", "vCPU_hours": 1.2, "longest_run": "Our DFT code, r²SCAN+U single point with band energies (28 atoms, 144 k-points, bands at 73 k-points, spin-polarised): 61 s on 16 vCPUs (Intel Xeon)", "notes_on_the_results": {"notes": ["Its formation energy is from bcc Li (space group Im-3m), Ni's fitted energy, black P (space group Cmce; measured enthalpies usually start from red P or else from white P, which lies higher) and O₂'s fitted energy."]}}], "hybrid functionals": [{"method": "B3LYP", "program": "our DFT code", "values": {"formation energy": -2.251}, "volume_above_measured_percent": 2.8, "magnetic_order": "antiferromagnetic", "vCPU_hours": 5.0, "longest_run": "Our DFT code, B3LYP relaxation (28 atoms, 24 k-points, spin-polarised, 7 steps): 3.2 min on 16 vCPUs (Intel Xeon)"}, {"method": "HSE06", "program": "our DFT code", "values": {"formation energy": -2.219}, "volume_above_measured_percent": 0.3, "magnetic_order": "antiferromagnetic", "vCPU_hours": 5.3, "longest_run": "Our DFT code, HSE06 single point (28 atoms, 24 k-points, spin-polarised): 4.5 min on 16 vCPUs (AMD EPYC)", "notes_on_the_results": {"notes": ["Its formation energy is from bcc Li (space group Im-3m), fcc Ni (space group Fm-3m, antiferromagnetic in the lowest state that our search found in HSE06, unlike the real metal), black P (space group Cmce; measured enthalpies usually start from red P or else from white P, which lies higher) and O₂ molecules."]}}, {"method": "HSE06+D3", "program": "our DFT code", "caution": "Some of these results are doubtful; see the notes after them.", "values": {"formation energy": -2.262}, "volume_above_measured_percent": -2.5, "magnetic_order": "antiferromagnetic", "vCPU_hours": 4.5, "longest_run": "Our DFT code, HSE06+D3 single point (28 atoms, 24 k-points, spin-polarised): 2.9 min on 16 vCPUs (Intel Xeon)", "notes_on_the_results": {"notes": ["D3's coefficients change steeply with this crystal's size, which may have given it a false cell, energy, modulus or magnetic order."]}}, {"method": "HSEsol", "program": "our DFT code", "values": {"formation energy": -2.269}, "volume_above_measured_percent": -2.8, "magnetic_order": "antiferromagnetic", "vCPU_hours": 14, "longest_run": "Our DFT code, HSEsol relaxation (28 atoms, 24 k-points, spin-polarised, 6 steps): 18 min on 16 vCPUs (Intel Xeon)"}, {"method": "PBE0", "program": "our DFT code", "values": {"formation energy": -2.229}, "volume_above_measured_percent": 0.2, "magnetic_order": "antiferromagnetic", "vCPU_hours": 5.2, "longest_run": "Our DFT code, PBE0 single point (28 atoms, 24 k-points, spin-polarised): 4.4 min on 16 vCPUs (AMD EPYC)", "notes_on_the_results": {"notes": ["Its formation energy is from bcc Li (space group Im-3m), fcc Ni (space group Fm-3m, antiferromagnetic in the lowest state that our search found in PBE0, unlike the real metal), black P (space group Cmce; measured enthalpies usually start from red P or else from white P, which lies higher) and O₂ molecules."]}}, {"method": "r²SCAN0", "program": "our DFT code", "values": {"formation energy": -2.447}, "volume_above_measured_percent": -1.8, "magnetic_order": "antiferromagnetic", "vCPU_hours": 4.9, "longest_run": "Our DFT code, r²SCAN0 relaxation (28 atoms, 24 k-points, spin-polarised, 6 steps): 3.2 min on 16 vCPUs (Intel Xeon)", "notes_on_the_results": {"notes": ["Its formation energy is from bcc Li (space group Im-3m), fcc Ni (space group Fm-3m, antiferromagnetic in the lowest state that our search found in r²SCAN0, unlike the real metal), black P (space group Cmce; measured enthalpies usually start from red P or else from white P, which lies higher) and O₂ molecules."]}}, {"method": "r²SCANh", "program": "our DFT code", "values": {"formation energy": -2.292}, "volume_above_measured_percent": -1.2, "magnetic_order": "antiferromagnetic", "vCPU_hours": 4.3, "longest_run": "Our DFT code, r²SCANh single point (28 atoms, 24 k-points, spin-polarised): 2.7 min on 16 vCPUs (Intel Xeon)"}]}, "without_a_value": [{"methods": ["AM05 in VASP"], "why": "It ran, and gave no value of this that we count. Its report says: Elemental O couldn't be calculated in AM05, so there is no formation energy."}, {"methods": ["SCAN in VASP"], "why": "Our set-up doesn't run it."}, {"methods": ["revTPSS in VASP"], "why": "Our set-up doesn't run it."}, {"methods": ["r²SCAN-L in VASP"], "why": "Our set-up doesn't run it."}, {"methods": ["OFR2 in VASP"], "why": "Our set-up doesn't run it."}], "notes_on_the_results": {"notes_on_several_methods": [{"methods": ["LDA", "BLYP", "PBE", "PBEsol", "revPBE", "RPBE", "BEEF-vdW", "optB86b-vdW", "optB88-vdW", "PBE+D3", "rev-vdW-DF2", "revPBE+D3", "rVV10", "vdW-DF-cx", "vdW-DF2", "vdW-DF3-opt2", "LAK", "MS2", "r²SCAN", "r²SCAN+D3", "r²SCAN+D4", "r²SCAN+rVV10", "B3LYP", "HSE06+D3", "HSEsol", "r²SCANh"], "note": "Its formation energy is from bcc Li (space group Im-3m), ferromagnetic fcc Ni (space group Fm-3m), black P (space group Cmce; measured enthalpies usually start from red P or else from white P, which lies higher) and O₂ molecules."}]}}